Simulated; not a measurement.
{"formula": "Na2Zn3SnAs4", "space_group": "Cm", "property": "plasma frequency and Fermi velocity", "method": {"name": "r²SCAN", "program": "The DFT code and BoltzTraP2 26.3.1", "known_error": "In our tests on 28 metals, its plasma frequencies missed the measured ones by 13% in the median and were mostly too high, most of all in the magnets Fe and FeSn, at 1.7 and 2.6 times the measured."}, "caution": "Some of these results are doubtful; see the notes after them.", "structure": {"cell": {"a": 16.739, "b": 4.151, "c": 7.167, "beta": 115.3}, "sites": [["Na", "2a", 0, 0, 0], ["Na", "2a", 0.4876, 0, 0.4848], ["Zn", "2a", 0.1421, 0, 0.8003], ["Zn", "2a", 0.288, 0, 0.6081], ["Zn", "2a", 0.6659, 0, 0.3521], ["Sn", "2a", 0.8047, 0, 0.135], ["As", "2a", 0.1172, 0, 0.4482], ["As", "2a", 0.364, 0, 1.0008], ["As", "2a", 0.6304, 0, 0.9706], ["As", "2a", 0.8552, 0, 0.5343]], "relaxed_in": "r²SCAN", "starting_structure": "a calculated one, made by putting other elements into a structure from the Materials Project or the Crystallography Open Database and relaxing it with the learned potential PET-OMat"}, "values": {"plasma_frequency_eV": null, "rms_fermi_velocity_1e5_m_per_s": null, "resistivity_times_mean_free_path_1e-16_ohm_m2": null}, "ground_state": {"method": "r²SCAN", "program": "dft", "energy_above_hull_meV_per_atom": 19, "magnetic_order": "none"}, "notes_on_the_results": {"notes": ["BoltzTraP2 interpolated the bands from 16248 irreducible k-points. The sums over the Fermi surface are at 300 K, without spin–orbit coupling. The plasma frequency is Drude's, unscreened. All electrons are taken to have one mean free path λ, which isn't calculated. Correlations that make electrons heavier are left out. The figures below failed a check, so they are only a guide, and aren't given as values.", "The plasma frequency is 0.31 eV along b, 0.21 at 3° from c and 0.08 at 3° from the normal to the bc plane, with a root mean square of 0.22. The root-mean-square velocity is 3.24 × 10⁵ m/s. On their own k-mesh, these sums have 0.004 states per eV and atom at the Fermi level.", "The resistivity times λ is 1900 × 10⁻¹⁶ Ω m² along b, 4200 at 2° from c and 21000 at 2° from the normal to the bc plane, with a harmonic mean of 3700. A product of over 999 isn't given as a value, since it is only rough, and the k-mesh's noise can make it far too low.", "With under 0.02 states per eV and atom at the Fermi level the sums are unsure, since the k-meshes may miss or misjudge such small pockets of carriers. The valence and conduction bands overlap by next to nothing, if at all, so the number of carriers depends strongly on the temperature.", "A plasma frequency under 0.2 eV may be mostly the k-mesh's noise.", "The remaining notes are on the crystal's structure and ground state.", "The ground state's bands, in r²SCAN, touch or overlap only slightly, and that functional can close a real gap."]}, "run_times": {"this_property": ["r²SCAN single point with band energies, 17 runs (10 atoms, 240 k-points): from 17 s (bands at 320 k-points) to 2.8 min (bands at 2,708 k-points) on 16 vCPUs, summing to 24 min.", "BoltzTraP2, band interpolation and Boltzmann transport, 4 runs (10 atoms, 3 bands): from 3 s (112 irreducible k-points) to 18 s (1,938 irreducible k-points) on 4 vCPUs (AMD EPYC), summing to 30 s.", "BoltzTraP2, band interpolation and Boltzmann transport, 2 runs (10 atoms, 3 bands): 74 s (5,615 irreducible k-points) and 16 min (16,248 irreducible k-points) on 32 vCPUs.", "Together these used 16 vCPU-hours."]}}